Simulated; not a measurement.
{"formula": "InAsO4", "space_group": "Cmcm", "property": "spin–orbit splittings at the band edges", "method": {"name": "r²SCAN with spin–orbit coupling", "program": "dft", "known_error": "In our tests on 11 semiconductors with no atom heavier than tellurium, r²SCAN's split-off energies were typically 5% under the measured ones (in Carrier and Wei, arXiv:cond-mat/0403409), while its gaps are usually too narrow, and its spin splittings have had only one test against measurement (Sakano et al., arXiv:1205.3005)."}, "notes": ["The bands, and so the gap, were made self-consistent with spin–orbit coupling, with no atom moved.", "The crystal has an inversion, which with time reversal keeps every level twofold, so no band's spins are split.", "Coordinates of k are in the reciprocal axes of the conventional cell.", "The remaining notes are on the crystal's structure and ground state.", "The gap of an oxide of Zn, Cd, In or tetravalent Sn in r²SCAN is often half the real one."], "structure": {"cell": {"a": 5.587, "b": 8.2, "c": 6.863}, "sites": [["In", "4a", 0, 0, 0], ["As", "4c", 0, 0.3547, 0.25], ["O", "8f", 0, 0.2525, 0.0405], ["O", "8g", 0.2495, 0.9763, 0.25]], "relaxed_in": "r²SCAN", "starting_structure": "a calculated one, made by putting other elements into a structure from the Materials Project or the Crystallography Open Database and relaxing it with the learned potential PET-OMat"}, "values": {"r²SCAN_gap_without_the_coupling_eV": 2.32, "r²SCAN_gap_with_the_coupling_eV": 2.32, "valence_top_at": "zone-boundary point k = (0, 1, 0)", "conduction_bottom_at": "Γ", "valence_spin_splitting_meV": 0, "valence_spin_splitting_coefficient_α_eV_Å": 0, "conduction_spin_splitting_meV": 0, "conduction_spin_splitting_coefficient_α_eV_Å": 0}, "ground_state": {"method": "r²SCAN", "program": "dft", "energy_above_hull_meV_per_atom": 0, "magnetic_order": "none"}, "notes_on_the_results": {"notes": ["Without the coupling, neither edge is a threefold level that lies clear of the other bands, so no split-off energy is given."]}, "run_times": {"this_property": ["r²SCAN+SOC single point with band energies (12 atoms, 60 k-points, with a search for the band edges over many further k-points): 10 s on 16 vCPUs (AMD EPYC)."]}}